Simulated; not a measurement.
{"formula": "MgTiNi2Bi2", "space_group": "I-42d", "property": "second-order optical susceptibility", "method": {"name": "r²SCAN perturbation theory to third order, for the electrons at low frequency with the ions held", "program": "The DFT code, with our own scripts for the figures over directions", "known_error": "The error of these figures isn't known, since our tests against measurement counted no such run."}, "notes": ["The response has local fields but no excitons, and keeps r²SCAN's own gap, which is about 0.4 eV on its k-mesh, though a mesh can miss the band edges.", "A direction in square brackets is a lattice vector's.", "If spin–orbit coupling, which this response leaves out, makes the real gap narrower than r²SCAN's is without it, the electrons' response is probably larger, and if it closes or inverts the gap these values don't hold.", "The remaining notes are on the crystal's structure and ground state.", "Without spin–orbit coupling, the gap in r²SCAN of a compound of Pb, Bi or Po can be far wider than the real one, as it is in PbTe and Bi₂Te₃."], "caution": "Some of these results are doubtful; see the notes after them.", "values": {"powder_d_pm_per_V": null, "largest_d_with_pump_and_harmonic_polarised_alike_pm_per_V": null}, "structure": {"cell": {"a": 6.1, "c": 12.234}, "sites": [["Mg", "4a", 0, 0, 0], ["Ti", "4b", 0, 0, 0.5], ["Ni", "8d", 0.272, 0.25, 0.125], ["Bi", "8c", 0, 0, 0.2455]], "relaxed_in": "r²SCAN", "starting_structure": "a calculated one from the Open Quantum Materials Database"}, "ground_state": {"method": "r²SCAN", "program": "dft", "energy_above_hull_meV_per_atom": 0, "magnetic_order": "none"}, "notes_on_the_results": {"notes": ["This run failed a check, so its figures are only in these notes, as calculated, and aren't given as values. In r²SCAN the least direct gap is only 0.40 eV, under our limit of 0.7 eV, below which a response of third order depends strongly on the gap, and may not be converged.", "d = χ⁽²⁾/2 in pm/V, with x, y and z along a, b and c: d₁₄ = −1237, and symmetry gives the rest.", "Kurtz and Perry's root mean square over orientations, as for a powder, is 1045 pm/V. With the pump and its harmonic polarised alike, d reaches 1428 pm/V, along [221].", "The electrons' refractive index at low frequency is 5.138 for light polarised across c and 5.117 along it. Miller's ratio, the powder's d over the cube of the mean susceptibility of 25.3, is 0.064 pm/V. The run bounds its own numerical error at 0.12 pm/V in an entry of d."]}, "run_times": {"this_property": ["r²SCAN DFPT Raman tensors and χ⁽²⁾ with their ground state (12 atoms, 4×4×4 k-mesh, 10×10×10 k-mesh for the density and further k-points of its own for the field's response): 27 min on 16 vCPUs (Intel Xeon)."]}}